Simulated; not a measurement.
{"formula": "Sc2Ni2In", "space_group": "P4/mbm", "property": "orbital make-up of the electronic states", "method": {"name": "r²SCAN, with Löwdin's projections of the states", "program": "our DFT code", "known_error": "In our tests on 61 crystals, our DFT code and VASP agreed within 0.05 eV on a centre and 1 point on a share nine times in ten, but another choice of orbitals often changes a share by 10 to 60% of itself, and typically moves a centre by 0.1 eV, or by 0.3 for an early metal's d and 0.7 for a metal's p."}, "notes": ["Our DFT code projects the states on free atoms' orbitals, made orthogonal by Löwdin's method, and our own script averages over energy, so counts and shares are approximate.", "A shell's centre is the mean energy of the middle 80% of its filled states, over all its element's atoms, and its marks are the means around their 10% and 90% points. Its count includes its share of the bonds, so a formally empty shell has one too.", "Energies are from the Fermi level, and states are counted down to −12 eV, or −17 for Sc 3d, In 5s and In 5p. A shell may have gaps between its marks, so its centre is a mean and needn't be a level. Weight in a distant band can pull a mark far out, and the centre too.", "Densities of states are of both spins, and are converged to about 5%, except beside narrow peaks and in dips. Those at the Fermi level are averaged over about 0.1 eV, so beside a steep edge they take in its tail.", "The rest of the states lies in shells that aren't named, such as most elements' outer s, or in no orbital, as between the atoms. Most metals' empty p shells aren't projected on, so their neighbours' counts and shares take in part of that weight.", "The d shell of Sc is wide enough to take in part of the neighbours' states, so its weight in the filled states and at the Fermi level can be too high.", "These states are calculated without spin–orbit coupling, which would split In 5p.", "The remaining notes are on the crystal's structure and ground state.", "A real form can lie above another if it is made at high pressure or temperature. DFT can also misrank two forms, as r²SCAN puts rutile above anatase, and hcp Co above bcc."], "caution": "The crystal's structure or ground state is in some doubt; see the notes after the results.", "structure": {"cell": {"a": 7.143, "c": 3.31}, "sites": [["Sc", "4g", 0.1706, 0.6706, 0], ["Ni", "4h", 0.3773, 0.8773, 0.5], ["In", "2b", 0, 0, 0.5]], "relaxed_in": "r²SCAN", "starting_structure": "a calculated one from the Materials Project"}, "values": {"filled_shells": {"Sc 3d": {"electrons_per_atom": 1.9, "centre_eV": -2.0, "lower_mark_eV": -4.2, "upper_mark_eV": -0.3}, "Ni 3d": {"electrons_per_atom": 8.9, "centre_eV": -1.85, "lower_mark_eV": -2.7, "upper_mark_eV": -0.9}, "In 5s": {"electrons_per_atom": 1.2, "centre_eV": -6.11, "lower_mark_eV": -7.8, "upper_mark_eV": -2.5}, "In 5p": {"electrons_per_atom": 2.6, "centre_eV": -2.65, "lower_mark_eV": -5.5, "upper_mark_eV": -0.4}}, "states_at_the_fermi_level_per_eV_per_atom": 0.53, "mean_states_per_eV_per_atom_in_ranges_from_the_fermi_level": {"−1.5 to 0 eV": 1.18, "−0.3 to 0 eV": 0.76, "0 to 0.3 eV": 0.68, "0 to 1.5 eV": 0.56}, "shares_at_the_fermi_level_percent": {"Sc 3d": 40, "Ni 3d": 23, "In 5p": 19, "In 5s": 1, "the rest": 17}, "states_at_the_fermi_level_per_eV_per_atom_of_its_element": {"Sc 3d": 0.53, "Ni 3d": 0.3, "In 5s": 0.026, "In 5p": 0.5}}, "ground_state": {"method": "r²SCAN", "program": "our DFT code", "energy_above_hull_meV_per_atom": 14, "magnetic_order": "none"}, "notes_on_the_results": {"notes": ["Within 1.5 eV of the Fermi level the density of states, per eV and atom and averaged over about 0.1 eV, is highest (2.71) at −1.35 eV. It stays above half of that from −1.53 to −1.18 eV. Within 1.5 eV of the Fermi level it is lowest (0.40) at +0.95 eV.", "The remaining notes are on the crystal's structure and ground state.", "Another structure of this formula, one built by analogy with a form of Lu₂Ni₂In, in space group Cmmm, lies 9 meV per atom below the crystal."]}, "run_times": {"this_property": ["Our DFT code, r²SCAN single point with density of states (10 atoms, 275 k-points, 1,620-point k-mesh for the density of states): 12 s on 16 vCPUs (AMD EPYC)."]}}